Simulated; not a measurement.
{"formula": "K3GdF6", "space_group": "P2_1/c", "property": "the electronic and static permittivities, Born charges and optical vibrations at Γ", "method": {"name": "the dielectric response, starting from the crystal as relaxed in HSE06+D3", "program": "our DFT code", "as_run": ["Our DFT code calculated the response to a field and the vibrations at Γ by perturbation theory in HSE06+D3, for the relaxed crystal, in its magnetic order. The force constants come from a coarser k-mesh than usual, on which soft polar vibrations come out too soft."], "in_general": "Perturbation theory gives the electronic permittivity and, except in most magnets, the Born charges. Where it can't take the ground state's functional, another stands in. Harmonic vibrations give the ions' part. Against measurements, r²SCAN's electronic permittivity was typically 5% off (HSE06's 2%), at worst 31% high or 66% low, and the top frequency 3%. Across 120 crystals, r²SCAN's static permittivity was typically 4% off below 20, and 21% above. Our DFT code gives the electrons' response and force constants. A repeat uses VASP. Our own scripts take slopes where runs give only forces or Berry phases, impose symmetry and sum rules, find the modes, and apply Gonze and Lee's formulas."}, "notes": ["Our DFT code calculated the response to a field and the vibrations at Γ by perturbation theory in HSE06+D3, for the relaxed crystal, in its magnetic order. The force constants come from a coarser k-mesh than usual, on which soft polar vibrations come out too soft."], "caution": "Some of these results are doubtful; see the notes after them.", "values": {"electronic_permittivity": null, "static_permittivity": null, "refractive_index": null, "birefringence": null, "lowest_optical_vibration_at_Γ_in_cm⁻¹": null, "highest_vibration_at_Γ_without_the_longitudinal_shift_in_cm⁻¹": null, "highest_vibration_at_Γ_with_the_longitudinal_shift_in_cm⁻¹": null}, "structure": {"cell": {"a": 6.291, "b": 6.568, "c": 10.796, "beta": 124.04}, "sites": [["K", "2a", 0, 0, 0], ["K", "4e", 0.2227, 0.057, 0.7434], ["Gd", "2d", 0.5, 0, 0.5], ["F", "4e", 0.1619, 0.1795, 0.4456], ["F", "4e", 0.2493, 0.7271, 0.4214], ["F", "4e", 0.3996, 0.0664, 0.2721]], "relaxed_in": "HSE06+D3", "starting_structure": "a calculated one from the Materials Project"}, "notes_on_the_results": {"notes": ["This tool's values are printed only as calculated, and are too unsure to count as results. It has a soft vibration that may be polar, which may need a finer k-mesh than is used for a cell of this size.", "Electronic permittivity ε∞, with the ions held: 1.93 along b, and from 1.92 to 1.94 in the plane of a and c, with a mean of 1.93. Well below the gap and above the vibrations, the mean gives a refractive index of 1.390, and the birefringence is 0.008.", "Born charges in e, as means over directions: K1 +1.19, K2 +1.16, Gd +3.45, F1 −1.16 (principal values −1.68, −0.92 and −0.88), F2 −1.16 (principal values −1.72, −0.91 and −0.86), F3 −1.15 (principal values −1.65, −0.98 and −0.83).", "The static permittivity is too unsure to count as a result. A polar vibration, at 36 cm⁻¹, is too near zero to tell whether the crystal would distort, since for such a vibration a real frequency under 40 cm⁻¹ can't be told from an imaginary one. As calculated, the static permittivity would be 7.97 along b, and from 6.38 to 19.3 in the plane of a and c, with a mean of 11.2. The lowest vibration that adds 0.1 or more is at 27 cm⁻¹ (kinetic energy 47% F, 37% Gd and 15% K). The polar vibrations' mean frequency, weighted by what each adds and taken over inverse squares, is only roughly 46 cm⁻¹.", "Optical vibrations at Γ, without the longitudinal shift, run from 27 to 467 cm⁻¹, and number 57. The lowest one's kinetic energy is 47% F, 37% Gd and 15% K, and the highest one's 100% F. With the field that a long polar wave brings, the polar vibrations reach 445 cm⁻¹ at most, so the highest frequency is still the 467 of one that isn't polar."], "on_the_method": {"caveats": ["This tool's values are printed only as calculated, and are too unsure to count as results. It has a soft vibration that may be polar, which may need a finer k-mesh than is used for a cell of this size.", "The static permittivity is too unsure to count as a result. A polar vibration, at 36 cm⁻¹, is too near zero to tell whether the crystal would distort, since for such a vibration a real frequency under 40 cm⁻¹ can't be told from an imaginary one."]}}, "run_times": {"this_calculation": ["Our DFT code, HSE06+D3 DFPT Γ-point phonons with their ground state (20 atoms, 12 k-points, spin-polarised): 36 min on 32 vCPUs (AMD EPYC).", "Our DFT code, HSE06 single point (20 atoms, 8 k-points, spin-polarised): 20 s on 16 vCPUs (AMD EPYC).", "Our DFT code, HSE06 DFPT permittivity and Born charges with their ground state (20 atoms, 8 k-points, spin-polarised): 7.8 min on 32 vCPUs (Intel Xeon).", "Together these used 23 vCPU-hours."]}}